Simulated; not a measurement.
{"formula": "Sc2RuZn3", "space_group": "R-3m", "property": "orbital make-up of the electronic states", "method": {"name": "r²SCAN, with Löwdin's projections of the states", "program": "our DFT code", "known_error": "In our tests on 61 crystals, our DFT code and VASP agreed within 0.05 eV on a centre and 1 point on a share nine times in ten, but another choice of orbitals often changes a share by 10 to 60% of itself, and typically moves a centre by 0.1 eV, or by 0.3 for an early metal's d and 0.7 for a metal's p."}, "notes": ["Our DFT code projects the states on free atoms' orbitals, made orthogonal by Löwdin's method, and our own script averages over energy, so counts and shares are approximate.", "A shell's centre is the mean energy of the middle 80% of its filled states, over all its element's atoms, and its marks are the means around their 10% and 90% points. Its count includes its share of the bonds, so a formally empty shell has one too.", "In our tests against measurement (in arXiv:1505.05245 and arXiv:2007.11150), r²SCAN put the d states of Zn and Cd 1.6 to 3.2 eV too high.", "Energies are from the Fermi level, and states are counted down to −12 eV, or −17 for Sc 3d and Zn 3d. A shell may have gaps between its marks, so its centre is a mean and needn't be a level. Weight in a distant band can pull a mark far out, and the centre too.", "Densities of states are of both spins, and are converged to about 5%, except beside narrow peaks and in dips. Those at the Fermi level are averaged over about 0.1 eV, so beside a steep edge they take in its tail.", "The rest of the states lies in shells that aren't named, such as most elements' outer s, or in no orbital, as between the atoms. Most metals' empty p shells aren't projected on, so their neighbours' counts and shares take in part of that weight.", "The d shell of Sc is wide enough to take in part of the neighbours' states, so its weight in the filled states and at the Fermi level can be too high."], "values": {"filled_shells": {"Sc 3d": {"electrons_per_atom": 2.0, "centre_eV": -1.79, "lower_mark_eV": -5.1, "upper_mark_eV": -0.2}, "Ru 4d": {"electrons_per_atom": 7.8, "centre_eV": -2.17, "lower_mark_eV": -4.0, "upper_mark_eV": -1.2}, "Zn 3d": {"electrons_per_atom": 9.9, "centre_eV": -7.45, "lower_mark_eV": -8.0, "upper_mark_eV": -7.0}}, "states_at_the_fermi_level_per_eV_per_atom": 0.56, "mean_states_per_eV_per_atom_in_ranges_from_the_fermi_level": {"−1.5 to 0 eV": 0.53, "−0.3 to 0 eV": 0.55, "0 to 0.3 eV": 0.58, "0 to 1.5 eV": 0.83}, "shares_at_the_fermi_level_percent": {"Sc 3d": 50, "Ru 4d": 13, "Zn 3d": 1, "the rest": 35}, "states_at_the_fermi_level_per_eV_per_atom_of_its_element": {"Sc 3d": 0.85, "Ru 4d": 0.46, "Zn 3d": 0.014}}, "structure": {"cell": {"a": 5.074, "c": 13.049}, "sites": [["Sc", "6c", 0, 0, 0.3729], ["Ru", "3a", 0, 0, 0], ["Zn", "9d", 0.5, 0, 0.5]], "relaxed_in": "r²SCAN", "starting_structure": "a calculated one from the Alexandria database"}, "ground_state": {"method": "r²SCAN", "program": "our DFT code", "energy_above_hull_meV_per_atom": 6, "magnetic_order": "none"}, "notes_on_the_results": {"notes": ["Within 1.5 eV of the Fermi level the density of states, per eV and atom and averaged over about 0.1 eV, is highest (1.14) at +0.80 eV. Within 1.5 eV of the Fermi level it is lowest (0.38) at −1.05 eV."]}, "run_times": {"this_property": ["Our DFT code, r²SCAN single point with density of states (6 atoms, 9×9×9 k-mesh, 16×16×16 k-mesh for the density of states): 11 s on 16 vCPUs (AMD EPYC)."]}}